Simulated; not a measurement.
{"formula": "CaZnSbH", "space_group": "P3m1", "property": "Mössbauer parameters", "of": {"nucleus": "121Sb"}, "method": {"name": "r²SCAN", "program": "dft", "known_error": "In our tests its isomer shifts missed 16 measured ones by 0.5 mm/s on average, and its quadrupole couplings missed 83 measured ones of various elements, three of them Sb's, by 10% in the median."}, "notes": ["The parameters are for atoms at rest. Velocities are for the γ ray of 37.13 keV. The coupling is eQVzz, for the ground level's tabulated quadrupole moment Q of −543 mb (Stone, IAEA, INDC(NDS)-0833, 2021).", "The isomer shift is against InSb, from the density at the nucleus by a straight line that is fitted to the measured shifts of 16 sites. In our tests that line put InSb itself at +0.47 mm/s, and not at zero. How well it ranks similar crystals hasn't been tested.", "Spin–orbit coupling is left out, which can move the gradients at and beside Sb. In our tests it moved some heavy elements' by next to nothing, and Bi's in Bi₂Se₃ by over half.", "The remaining notes are on the crystal's structure and ground state.", "The gap in r²SCAN is typically 20 to 30% too narrow, by our tests.", "With spin–orbit coupling a gap in r²SCAN is usually too narrow, so it needn't be nearer the real one than the gap without."], "structure": {"cell": {"a": 4.332, "c": 4.825}, "sites": [["Ca", "1a", 0, 0, 0], ["Zn", "1b", "1/3", "2/3", 0.3966], ["Sb", "1c", "2/3", "1/3", 0.5559], ["H", "1b", "1/3", "2/3", 0.0502]], "relaxed_in": "r²SCAN", "starting_structure": "a calculated one from the Alexandria database"}, "values": {"sites": {"Sb": {"isomer_shift_mm_per_s": 1.66, "quadrupole_coupling_mm_per_s": 3.76, "Vzz_1e21_V_per_m2": -8.59, "asymmetry": 0, "Vzz_axis": "along c"}}}, "ground_state": {"method": "r²SCAN", "program": "dft", "energy_above_hull_meV_per_atom": 0, "magnetic_order": "none"}, "notes_on_the_results": {"notes": ["By Löwdin's projections, Sb's valence shell holds 1.67 s and 4.43 p electrons, of which the p orbital along the axis of Vzz holds 1.51 electrons, and the two across it 1.46 each on average. These counts move charge from anions to cations, so they compare only between sites with like neighbours, and to about 0.03 electron. In our tests an imbalance of under 0.2 electron followed the gradient poorly. In a few test crystals an s electron was worth about −19 mm/s of shift, and a p electron +1."]}, "run_times": {"this_property": ["r²SCAN single point with electric field gradients (4 atoms, 486 k-points): 9 s on 4 vCPUs (Intel Xeon).", "r²SCAN single point (4 atoms, 486 k-points): 8 s on 4 vCPUs (Intel Xeon).", "Together these used 68 vCPU-seconds."]}}